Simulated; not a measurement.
{"series": "Core levels of the products of the adsorption of BH3 on the metals, nitrides and oxides that meet in selective deposition", "what_changes": "the surface", "about": "These values are gathered from the members' own records, and the series may have further members that aren't given here. A pair of members is compared in the methods that have both. The methods disagree on it if two put it in opposite orders, each by more than any stated margin, and it's otherwise too close to tell if one is within that margin. Signs are counted likewise. A percentage is null where the mean size is within the margin. Agreement between methods doesn't show that they're right.", "quantities": [{"quantity": "shift from free BH3's B bonded to 3 H, in eV", "methods_and_checks": ["Plane-wave PAW DFT in VASP 6.6.1, as the difference of total energies with and without a core hole, corrected on a surface for the hole's periodic images. Each functional takes the same structure, which r²SCAN+rVV10 in our DFT code relaxed, mostly from a learned potential's proposal. Each element's binding energies are tied to one measured line, so the functionals' agreement on their size shows little, and it's their changes between members that test them. The runs have a frozen core, and on our test molecules r²SCAN's 2p shifts of Al, Si, P and S were on average 6 to 7% larger than all-electron PySCF's, by up to 0.6 eV, and some metals' were off by as large a share or more. A small shift whose initial- and final-state parts nearly cancel can be off by a larger one. A member with unlike atoms of an element gives the sort that its note names. Unless the quantity names an element, that atom can be of another element from one member to the next, as the one that binds comes first. Outside metals each face has its own zero, its vacuum level, so a change of binding energy between faces includes that of their potentials, and spectra wouldn't show it as it stands. Members can differ in their site and coverage, and their own records have the known errors."], "members": [{"member": "Ru(0001), with a quarter layer of O in hcp hollows (2×2)", "note": "1s of B in BH2, bonded to 2 H, and to O and 3 Ru of the surface; counted from free BH3's B bonded to 3 H; its sort is unchecked against measurements", "r²SCAN": -2.97, "RPBE": -3.26, "PBEsol": -3.03}, {"member": "amorphous SiO₂ with 4.1 OH per nm²", "note": "1s of B in BH2, bonded to 2 H, and to O of the surface; counted from free BH3's B bonded to 3 H; its sort is unchecked against measurements", "r²SCAN": -0.52, "HSE06": -0.38, "PBEsol": -0.89}, {"member": "α-cristobalite SiO₂(101) with 2.4 OSiMe₃ and 2.4 OH per nm²", "note": "1s of B in BH3, bonded to 3 H, and to C and Si of the surface; counted from free BH3's B bonded to 3 H; its sort is unchecked against measurements", "r²SCAN": -3.75, "HSE06": -3.75, "PBEsol": -3.94}], "agreement": {"margin": 0.1, "all methods": {"on_each_member's_sign": {"agree": 3, "disagree": 0}, "on_each_pair's_order": {"agree": 3, "disagree": 0}}, "PBEsol against r²SCAN": {"on_each_member's_sign": {"agree": 3, "disagree": 0}, "on_each_pair's_order": {"agree": 3, "disagree": 0}, "mean_difference": -0.207, "mean_absolute_difference_as_percent_of_the_mean_size": 8.6, "mean_absolute_difference_in_changes_between_members_as_percent_of_their_mean_size": 9.6}, "HSE06 against r²SCAN": {"on_each_member's_sign": {"agree": 2, "disagree": 0}, "on_each_pair's_order": {"agree": 1, "disagree": 0}, "mean_difference": 0.07, "mean_absolute_difference_as_percent_of_the_mean_size": 3.3, "mean_absolute_difference_in_changes_between_members_as_percent_of_their_mean_size": 4.3}}}, {"quantity": "shift from the substrate's own line, of a surface atom that the species has changed, in eV", "methods_and_checks": ["Plane-wave PAW DFT in VASP 6.6.1, as the difference of total energies with and without a core hole, corrected on a surface for the hole's periodic images. Each functional takes the same structure, which r²SCAN+rVV10 in our DFT code relaxed, mostly from a learned potential's proposal. Each element's binding energies are tied to one measured line, so the functionals' agreement on their size shows little, and it's their changes between members that test them. The runs have a frozen core, and on our test molecules r²SCAN's 2p shifts of Al, Si, P and S were on average 6 to 7% larger than all-electron PySCF's, by up to 0.6 eV, and some metals' were off by as large a share or more. A small shift whose initial- and final-state parts nearly cancel can be off by a larger one. A member with unlike atoms of an element gives the sort that its note names. Unless the quantity names an element, that atom can be of another element from one member to the next, as the one that binds comes first. Outside metals each face has its own zero, its vacuum level, so a change of binding energy between faces includes that of their potentials, and spectra wouldn't show it as it stands. Members can differ in their site and coverage, and their own records have the known errors."], "members": [{"member": "Ru(0001), with a quarter layer of O in hcp hollows (2×2)", "note": "3d5/2 of surface Ru bonded to H and 9 Ru, and to B of the species; its sort is unchecked against measurements", "r²SCAN": -0.26, "RPBE": -0.25, "PBEsol": -0.25}, {"member": "amorphous SiO₂ with 4.1 OH per nm²", "note": "1s of surface O bonded to Si, and to B of the species; its sort is unchecked against measurements", "r²SCAN": 0.68, "HSE06": 0.71, "PBEsol": 0.73}, {"member": "α-cristobalite SiO₂(101) with 2.4 OSiMe₃ and 2.4 OH per nm²", "note": "2p3/2 of surface Si bonded to H, O and 2 C, and to B of the species; its sort is unchecked against measurements", "r²SCAN": -1.01, "HSE06": -0.96, "PBEsol": -0.87}], "agreement": {"margin": 0.1, "all methods": {"on_each_member's_sign": {"agree": 3, "disagree": 0}, "on_each_pair's_order": {"agree": 3, "disagree": 0}}, "PBEsol against r²SCAN": {"on_each_member's_sign": {"agree": 3, "disagree": 0}, "on_each_pair's_order": {"agree": 3, "disagree": 0}, "mean_difference": 0.0667, "mean_absolute_difference_as_percent_of_the_mean_size": 10.3, "mean_absolute_difference_in_changes_between_members_as_percent_of_their_mean_size": 7.7}, "HSE06 against r²SCAN": {"on_each_member's_sign": {"agree": 2, "disagree": 0}, "on_each_pair's_order": {"agree": 1, "disagree": 0}, "mean_difference": 0.04, "mean_absolute_difference_as_percent_of_the_mean_size": 4.7, "mean_absolute_difference_in_changes_between_members_as_percent_of_their_mean_size": 1.2}}}, {"quantity": "B 1s binding energy from the clean face's vacuum level, in eV", "methods_and_checks": ["Plane-wave PAW DFT in VASP 6.6.1, as the difference of total energies with and without a core hole, corrected on a surface for the hole's periodic images. Each functional takes the same structure, which r²SCAN+rVV10 in our DFT code relaxed, mostly from a learned potential's proposal. Each element's binding energies are tied to one measured line, so the functionals' agreement on their size shows little, and it's their changes between members that test them. The runs have a frozen core, and on our test molecules r²SCAN's 2p shifts of Al, Si, P and S were on average 6 to 7% larger than all-electron PySCF's, by up to 0.6 eV, and some metals' were off by as large a share or more. A small shift whose initial- and final-state parts nearly cancel can be off by a larger one. A member with unlike atoms of an element gives the sort that its note names. Unless the quantity names an element, that atom can be of another element from one member to the next, as the one that binds comes first. Outside metals each face has its own zero, its vacuum level, so a change of binding energy between faces includes that of their potentials, and spectra wouldn't show it as it stands. Members can differ in their site and coverage, and their own records have the known errors."], "members": [{"member": "amorphous SiO₂ with 4.1 OH per nm²", "note": "1s of B in BH2, bonded to 2 H, and to O of the surface; its sort is unchecked against measurements", "r²SCAN": 197.32, "HSE06": 197.3, "PBEsol": 197.3}, {"member": "α-cristobalite SiO₂(101) with 2.4 OSiMe₃ and 2.4 OH per nm²", "note": "1s of B in BH3, bonded to 3 H, and to C and Si of the surface; its sort is unchecked against measurements", "r²SCAN": 194.09, "HSE06": 193.94, "PBEsol": 194.25}], "agreement": {"margin": 0.1, "all methods": {"on_each_member's_sign": {"agree": 2, "disagree": 0}, "on_each_pair's_order": {"agree": 1, "disagree": 0}}, "HSE06 against r²SCAN": {"on_each_member's_sign": {"agree": 2, "disagree": 0}, "on_each_pair's_order": {"agree": 1, "disagree": 0}, "mean_difference": -0.085, "mean_absolute_difference_as_percent_of_the_mean_size": 0.0, "mean_absolute_difference_in_changes_between_members_as_percent_of_their_mean_size": 4.0}, "PBEsol against r²SCAN": {"on_each_member's_sign": {"agree": 2, "disagree": 0}, "on_each_pair's_order": {"agree": 1, "disagree": 0}, "mean_difference": 0.07, "mean_absolute_difference_as_percent_of_the_mean_size": 0.0, "mean_absolute_difference_in_changes_between_members_as_percent_of_their_mean_size": 5.6}}}]}